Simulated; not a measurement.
{"case": "W in place of Ti at the interface of Ti₅Si₃(0001) on Si(111)", "method": "The results below are calculated by density functional theory, and not measured. Each follows the name of its functional. The learned potential PET-MAD relaxed 211 starting structures. From its lowest, r²SCAN in our DFT code (PAW, 500 eV, Gaussian smearing of 0.1 eV) relaxed 17 to 0.02 eV/Å on a shifted 3×3 k-mesh, and gave the listed sites' values on 6×6. The slab has a dipole correction. Its two ends are held, at the distance that PET-MAD's relaxation or else the clean cell gave, unless r²SCAN's stress across it was over 0.3 GPa and so reset that. HSE06, also in our DFT code, ran on the whole cell at r²SCAN's structures. Its value is its difference from r²SCAN on 4×4, added to r²SCAN's. Taking that on 3×3 instead moves the energies and shifts that are given by up to 0.02 eV. For 2 of HSE06's sites our DFT code warned that a state with a gap or unpaired electrons might lie lower, which wasn't pursued. Band edges are the bulk crystal's in the same functional, placed in the cell by the potential at its atoms. For the lower density, only each region's lowest site, and any undistorted rival of a distorted one, were relaxed again by r²SCAN in a wider cell, with spin where they had it and values on 3×3. The meshes leave a change of under about 0.03 eV between the densities unresolved. A site has spin only where a moment is given. Nothing has spin–orbit coupling.", "check_against_measurements": "This method failed its check against measurements: r²SCAN missed 14 segregation and partition energies at silicides and germanides by 0.46 eV (root mean square), against 0.28 eV for guessing zero, though nearly all of those rest on one study each and about half weren't at equilibrium. Its shifts at the lowest site missed 22 measured changes in the effective barrier, mostly at unknown densities of dopant, by 0.26 eV, against 0.29 eV for guessing no change, and had the right sign for only 11 of the 15 that were 0.1 eV or more. No measurement tested the segregation energy from the semiconductor's interior, which site is lowest, the barriers themselves, or any value in HSE06 or at the lower density.", "numerical_checks": "In 24 cases at contacts, r²SCAN single points in VASP came within 0.08 eV of our DFT code's for one segregation energy each and any shift, and a finer k-mesh moved those by up to 0.04 eV. A longer search found no lower site for that energy but for a form of Se in Si that only a dense sheet can take. A slab thinner by a fifth moved four dopants' energies at one contact by up to 0.07 eV from the semiconductor's interior and 0.13 eV from the metal's.", "limits": "This is one ordered interface at 0 K, with one dopant atom in each cell. It has no steps, dislocations, vacancies, clusters or second phases, which can dominate a real sample, and nothing tests whether so much of the dopant would dissolve.", "interface": "Calculated figures here are r²SCAN's, unless another method is named. Ti₅Si₃ (Mn₅Si₃ type, space group P6_3/mcm, with a = 7.45 and c = 5.11 Å before straining) is laid with its (0001) face on Si(111), and its [1 −1 0 0] direction along the semiconductor's [1 1 −2]. The semiconductor has r²SCAN's own lattice, and the contact is strained to fit it, by +3.4% both along that direction and across it. That leaves it under a mean tension of 7.8 GPa, which a relaxed film lacks. That stress lowers a dopant's energy inside the contact by about 0.24 eV for each 5 Å³ that it adds, and does the opposite for one that shrinks the crystal. This orientation was picked because it fits a small cell, and needn't be the one in which a real film grows. The Si ends in a plane of 3 Si (a whole one has 4). The next plane has 3 Ti and 3 Si, and the one over it 2 Ti and 1 Si. At the interface, 1 Si lies off the contact's own sites, and is counted with it. The bonds from the semiconductor to the contact, up to 1.2 times the sum of the covalent radii, are 12 Si–Ti of 2.56 to 3.01 Å and 3 Si–Si of 2.37 to 2.53 Å. The slab has 29 Å of the semiconductor under 16 Å of the contact. The contact's far face is held on the strained crystal's sites, and is bare. The clean slab is calculated without spin, though r²SCAN would give the contact moments of up to 0.5 μB an atom. Hydrogen closes every bond of the semiconductor's far face. The learned potential PET-MAD searched over where each crystal ends and how the two lie, with single atoms of Ti and Si added or removed, and r²SCAN relaxed 10 of its lowest structures. The lowest of those was taken. Short anneals with that potential then found no lower arrangement of the same atoms. The search may have missed a lower structure, and kept only abrupt ones, so any mixing or further reaction of the two crystals is left out. The structure wasn't compared with a measured one.", "definitions": "The segregation energy is that of the cell with W on the lowest site found at the interface, less that with it on the lowest found in one side's interior, both in place of Ti. It is negative where the dopant prefers the interface, which reaches from about 2.7 Å under the boundary to 4.1 Å over it. The boundary is the height at which Si, below, meets Ti₅Si₃. The energies in sites count from that lowest site at the interface. Every cell is neutral and has one dopant, so in an interior too the dopants form a sheet. Its carriers can pass to the other side, 1 to 2 nm away, so that reference isn't a bulk crystal's at a set Fermi level. The shift is the doped cell's barrier for electrons less the clean cell's, from the electrostatic potential at the deep atoms of each side, so that it includes any band bending in the first 1 to 2 nm. The barrier for holes changes by as much the other way. A barrier lies between the Fermi level and a band edge of bulk Si, and is negative where the Fermi level is in that band. W was also tried in place of Si or as an interstitial, with DFT only where the potential put that near the lowest. Sites that replace different atoms are compared at the chemical potentials that the crystals Si and Ti₅Si₃ set.", "warnings": ["In r²SCAN the fit leaves Ti₅Si₃ under a mean tension of 7.8 GPa, which can move a misfitting dopant's energy there by tenths of an eV from a relaxed film's."], "dopant_density_in_1e14_per_cm2": 1.95, "segregation_energy_eV": {"from the interior of Ti₅Si₃": {"r2SCAN": 0.1, "HSE06": 0.13}}, "electron_barrier_shift_eV": {"r2SCAN": -0.03, "HSE06": -0.06}, "lowest_site_at_the_interface": {"relaxed_in": "r2SCAN", "place": "the second atomic layer of Ti₅Si₃", "sort": "in place of Ti", "height_over_the_boundary_A": 2.0, "neighbours": "7 Si at 2.52 to 2.76 Å and 7 Ti at 2.67 to 3.36 Å", "replaces_atom": 84}, "barriers_eV": {"r2SCAN": {"clean": {"for electrons": 0.5, "for holes": 0.28}, "doped": {"for electrons": 0.47, "for holes": 0.31}}, "HSE06": {"clean": {"for electrons": 0.67, "for holes": 0.49}, "doped": {"for electrons": 0.61, "for holes": 0.55}}}, "at_a_lower_density_in_r2SCAN": {"dopant_density_in_1e14_per_cm2": 0.49, "segregation_energy_eV": {"from the interior of Ti₅Si₃": 0.12}, "electron_barrier_shift_eV": -0.01, "neighbours_at_the_interface": "7 Si at 2.52 to 2.76 Å and 7 Ti at 2.68 to 3.36 Å"}, "over_all_sorts_of_site_in_r2SCAN": {"lowest_sort": {"at the interface": "in place of Ti", "inside Si": "as an interstitial", "inside Ti₅Si₃": "in place of Ti"}, "segregation_energy_eV": {"from the interior of Si": -3.92, "from the interior of Ti₅Si₃": 0.1}, "electron_barrier_shift_eV": -0.03}, "sites": [{"relaxed_in": "r2SCAN", "place": "the interior of Si", "sort": "as an interstitial", "height_over_the_boundary_A": -14.8, "neighbours": "10 Si at 2.43 to 2.76 Å", "counts_as_the_interface": false, "energy_eV": {"r2SCAN": 3.92}, "raises_the_upper_ends_levels_against_the_lowers_by_eV": {"r2SCAN": 0.25}}, {"relaxed_in": "r2SCAN", "place": "the first atomic layer of Ti₅Si₃", "sort": "in place of Ti", "height_over_the_boundary_A": 0.4, "neighbours": "8 Si at 2.55 to 3.11 Å and 4 Ti at 3.23 to 3.65 Å", "replaces_atom": 86, "counts_as_the_interface": true, "energy_eV": {"r2SCAN": 0.15}, "electron_barrier_shift_eV": {"r2SCAN": -0.06}}, {"relaxed_in": "r2SCAN", "place": "the second atomic layer of Ti₅Si₃", "sort": "in place of Ti", "height_over_the_boundary_A": 2.0, "neighbours": "7 Si at 2.52 to 2.76 Å and 7 Ti at 2.67 to 3.36 Å", "replaces_atom": 84, "counts_as_the_interface": true, "energy_eV": {"r2SCAN": 0.0, "HSE06": 0.0}, "electron_barrier_shift_eV": {"r2SCAN": -0.03, "HSE06": -0.06}}, {"relaxed_in": "r2SCAN", "place": "the second atomic layer of Ti₅Si₃", "sort": "in place of Ti", "height_over_the_boundary_A": 2.0, "neighbours": "7 Si at 2.48 to 2.90 Å and 7 Ti at 2.63 to 3.36 Å", "replaces_atom": 85, "counts_as_the_interface": true, "energy_eV": {"r2SCAN": 0.18}, "electron_barrier_shift_eV": {"r2SCAN": 0.01}}, {"relaxed_in": "r2SCAN", "place": "the third atomic layer of Ti₅Si₃", "sort": "in place of Ti", "height_over_the_boundary_A": 3.7, "neighbours": "6 Si at 2.44 to 2.83 Å and 9 Ti at 2.89 to 3.52 Å", "replaces_atom": 89, "counts_as_the_interface": true, "energy_eV": {"r2SCAN": 0.29}, "electron_barrier_shift_eV": {"r2SCAN": 0.01}}, {"relaxed_in": "r2SCAN", "place": "the interior of Ti₅Si₃", "sort": "in place of Ti", "height_over_the_boundary_A": 7.2, "neighbours": "8 Ti at 2.54 to 3.20 Å and 6 Si at 2.65 to 2.67 Å", "replaces_atom": 108, "counts_as_the_interface": false, "energy_eV": {"r2SCAN": -0.1, "HSE06": -0.13}}, {"relaxed_in": "r2SCAN", "place": "the interior of Ti₅Si₃", "sort": "in place of Ti", "height_over_the_boundary_A": 9.8, "neighbours": "8 Ti at 2.52 to 3.21 Å and 6 Si at 2.66 to 2.67 Å", "replaces_atom": 115, "counts_as_the_interface": false, "energy_eV": {"r2SCAN": -0.07}}], "change_in_an_electrons_potential_energy": {"about": "In r²SCAN, with the dopant on that lowest site: the median over the other atoms in slices of 4 Å, against the deep atoms of Si.", "height_over_the_boundary_A": [-29, -26, -22, -18, -14, -10, -6, -2, 2, 6, 10, 14, 16], "eV": [0.0, 0.0, 0.0, 0.0, 0.0, 0.0, 0.0, 0.0, -0.02, 0.01, 0.03, 0.04, 0.04]}, "structures": {"about": "Cartesian positions in Å, both relaxed in r²SCAN. The doped one has the lowest site at the interface, and began from PET-MAD's relaxed structure. Atoms count from 1.", "cell": [[7.6993, 0.0, 0.0], [-3.8496, 6.6678, 0.0], [0.0, 0.0, 60.2608]], "boundary_z": 37.68, "held_atoms": [1, 2, 8, 9, 15, 16, 22, 23, 29, 30, 31, 32, 131, 132, 133, 134, 135, 136, 137, 138], "clean": ["Si -1.913 3.333 7.995", "Si 0.012 4.444 8.754", "Si 0.012 4.442 11.109", "Si 1.936 5.553 11.896", "Si 1.936 5.551 14.253", "Si -3.838 6.663 15.038", "Si -3.838 6.661 17.394", "Si -3.838 6.667 7.996", "Si 1.937 1.110 8.755", "Si 1.937 1.108 11.110", "Si 3.861 2.219 11.897", "Si 3.862 2.217 14.255", "Si -1.913 3.329 15.040", "Si -1.913 3.328 17.397", "Si 1.937 3.333 7.995", "Si 3.862 4.444 8.755", "Si 3.862 4.442 11.110", "Si -1.913 5.553 11.896", "Si -1.913 5.551 14.253", "Si 0.011 6.662 15.040", "Si 0.011 6.661 17.398", "Si 0.012 6.667 7.995", "Si 5.786 1.110 8.755", "Si 5.787 1.108 11.110", "Si 0.012 2.219 11.896", "Si 0.012 2.218 14.253", "Si 1.936 3.329 15.040", "Si 1.936 3.328 17.397", "H -1.914 3.333 6.500", "H -3.838 6.666 6.501", "H 1.938 3.333 6.500", "H 3.862 0.000 6.500", "Si 1.935 1.105 18.182", "Si 1.934 1.103 20.539", "Si 3.861 2.214 21.319", "Si 3.861 2.211 23.674", "Si -1.919 3.324 24.467", "Si -1.922 3.321 26.823", "Si 0.011 4.428 27.583", "Si 0.011 4.418 29.929", "Si 1.910 5.543 30.739", "Si 0.011 4.438 18.187", "Si 0.011 4.437 20.546", "Si 1.938 5.550 21.328", "Si 1.939 5.548 23.686", "Si -3.839 6.658 24.489", "Si -3.838 6.657 26.855", "Si 1.947 1.107 27.620", "Si 1.957 1.110 29.981", "Si 3.867 2.212 30.849", "Si 5.787 1.104 18.181", "Si 5.787 1.103 20.538", "Si 0.010 2.213 21.331", "Si 0.010 2.210 23.690", "Si 1.939 3.323 24.463", "Si 1.942 3.321 26.817", "Si 3.857 4.427 27.634", "Si 3.855 4.422 30.001", "Si -1.897 5.542 30.714", "Si 3.861 4.439 18.181", "Si 3.861 4.437 20.538", "Si -1.916 5.549 21.328", "Si -1.918 5.548 23.686", "Si 0.010 6.658 24.463", "Si 0.010 6.656 26.818", "Si 5.773 1.104 27.618", "Si 5.765 1.103 29.977", "Si 0.007 2.201 30.727", "Si 1.878 5.535 33.091", "Si 3.869 6.615 33.716", "Si 3.847 6.447 36.024", "Si 1.733 1.111 37.039", "Si 3.878 2.238 33.247", "Si -1.846 3.363 33.961", "Si -1.551 3.440 36.352", "Si -0.151 6.390 36.385", "Si -1.858 5.531 33.056", "Si 3.844 -0.011 33.999", "Si 5.790 1.057 36.648", "Si 0.009 2.220 33.074", "Si 1.893 3.337 33.921", "Si 1.706 3.359 36.288", "Si 3.929 4.154 36.874", "Ti 1.299 1.754 39.672", "Ti 5.017 3.960 39.640", "Ti 0.149 4.449 38.188", "Ti 6.133 1.225 41.178", "Ti -0.668 6.205 41.246", "Ti 2.320 4.495 41.277", "Si -1.083 2.188 38.733", "Si -1.732 6.134 38.918", "Si 2.591 3.771 38.798", "Si -0.259 3.547 41.033", "Si -3.319 6.216 41.064", "Si 3.613 2.169 41.117", "Ti 5.141 3.977 42.354", "Ti 1.297 1.763 42.362", "Ti 0.325 4.500 43.645", "Ti 3.242 6.192 43.642", "Ti 4.179 1.201 43.654", "Si -1.043 2.141 43.646", "Si -1.725 6.196 43.679", "Si 2.815 3.572 43.682", "Si 1.278 6.099 39.729", "Ti 3.425 6.341 38.553", "Ti 4.048 1.268 38.544", "Ti 1.293 1.748 44.930", "Ti 5.152 3.966 44.923", "Ti 6.123 1.208 46.183", "Ti -0.643 6.193 46.192", "Ti 2.271 4.511 46.185", "Si -0.207 3.588 46.186", "Si -3.386 6.192 46.185", "Si 3.645 2.132 46.187", "Ti 5.150 3.969 47.450", "Ti 1.301 1.746 49.962", "Ti 1.300 1.747 47.450", "Ti 5.148 3.968 49.965", "Ti 0.331 4.515 48.718", "Ti 3.240 6.194 48.719", "Ti 4.180 1.204 48.721", "Ti 6.120 1.204 51.234", "Ti -0.637 6.191 51.234", "Ti 2.268 4.513 51.234", "Si -1.043 2.136 48.707", "Si -1.713 6.192 48.710", "Si 2.807 3.585 48.707", "Si -0.207 3.579 51.260", "Si -3.384 6.192 51.260", "Si 3.643 2.134 51.262", "Ti 5.151 3.969 52.498", "Ti 1.302 1.746 52.498", "Ti 0.330 4.508 53.761", "Ti 3.246 6.192 53.761", "Ti 4.179 1.207 53.761", "Si -1.043 2.130 53.761", "Si -1.708 6.192 53.761", "Si 2.806 3.586 53.761"], "doped": ["Si -1.913 3.333 8.014", "Si 0.012 4.444 8.773", "Si 0.015 4.451 11.128", "Si 1.940 5.563 11.915", "Si 1.942 5.568 14.272", "Si -3.832 6.680 15.057", "Si -3.830 6.686 17.414", "Si -3.838 6.667 8.015", "Si 1.937 1.110 8.774", "Si 1.940 1.117 11.129", "Si 3.865 2.229 11.917", "Si 3.867 2.234 14.274", "Si -1.907 3.347 15.059", "Si -1.905 3.352 17.417", "Si 1.937 3.333 8.014", "Si 3.862 4.444 8.774", "Si 3.865 4.450 11.129", "Si -1.910 5.563 11.915", "Si -1.907 5.568 14.272", "Si 0.017 6.680 15.060", "Si 0.019 6.685 17.418", "Si 0.012 6.667 8.014", "Si 5.786 1.110 8.774", "Si 5.789 1.117 11.129", "Si 0.015 2.229 11.915", "Si 0.017 2.234 14.272", "Si 1.941 3.347 15.059", "Si 1.943 3.352 17.417", "H -1.914 3.333 6.519", "H -3.838 6.666 6.520", "H 1.938 3.333 6.519", "H 3.862 0.000 6.519", "Si 1.943 1.130 18.202", "Si 1.945 1.136 20.560", "Si 3.871 2.247 21.340", "Si 3.873 2.252 23.695", "Si -1.906 3.366 24.488", "Si -1.907 3.371 26.844", "Si 0.027 4.477 27.607", "Si 0.029 4.475 29.955", "Si 1.927 5.604 30.764", "Si 0.019 4.464 18.207", "Si 0.021 4.469 20.566", "Si 1.948 5.583 21.348", "Si 1.952 5.589 23.706", "Si -3.826 6.699 24.508", "Si -3.823 6.705 26.874", "Si 1.962 1.156 27.639", "Si 1.975 1.166 29.998", "Si 3.885 2.267 30.866", "Si 5.794 1.130 18.201", "Si 5.797 1.136 20.558", "Si 0.021 2.246 21.352", "Si 0.023 2.251 23.711", "Si 1.952 3.365 24.483", "Si 1.957 3.370 26.838", "Si 3.872 4.477 27.656", "Si 3.871 4.479 30.024", "Si -1.880 5.601 30.735", "Si 3.869 4.465 18.201", "Si 3.871 4.470 20.558", "Si -1.906 5.583 21.348", "Si -1.905 5.588 23.706", "Si 0.023 6.700 24.483", "Si 0.025 6.704 26.837", "Si 5.789 1.153 27.636", "Si 5.783 1.159 29.994", "Si 0.026 2.255 30.746", "Si 1.894 5.605 33.118", "Si 3.891 6.673 33.755", "Si 3.873 6.524 36.068", "Si 1.724 1.232 37.107", "Si 3.902 2.297 33.264", "Si -1.822 3.424 33.973", "Si -1.529 3.501 36.356", "Si -0.144 6.450 36.427", "Si -1.840 5.594 33.076", "Si 3.855 0.054 34.034", "Si 5.801 1.124 36.663", "Si 0.031 2.275 33.094", "Si 1.917 3.402 33.920", "Si 1.719 3.452 36.270", "Si 3.947 4.181 36.921", "W 1.279 1.745 39.670", "Ti 5.022 3.977 39.667", "Ti 0.168 4.486 38.194", "Ti 6.124 1.224 41.190", "Ti -0.683 6.199 41.249", "Ti 2.317 4.498 41.285", "Si -1.061 2.236 38.759", "Si -1.746 6.138 38.919", "Si 2.622 3.714 38.835", "Si -0.258 3.548 41.019", "Si -3.330 6.197 41.084", "Si 3.602 2.167 41.106", "Ti 5.139 3.967 42.358", "Ti 1.288 1.753 42.339", "Ti 0.319 4.494 43.643", "Ti 3.239 6.188 43.640", "Ti 4.173 1.191 43.650", "Si -1.045 2.134 43.653", "Si -1.728 6.193 43.684", "Si 2.805 3.564 43.686", "Si 1.278 6.110 39.756", "Ti 3.414 6.353 38.571", "Ti 4.056 1.273 38.581", "Ti 1.292 1.742 44.936", "Ti 5.148 3.963 44.920", "Ti 6.120 1.203 46.185", "Ti -0.646 6.189 46.190", "Ti 2.269 4.508 46.186", "Si -0.208 3.581 46.187", "Si -3.388 6.189 46.184", "Si 3.640 2.128 46.184", "Ti 5.148 3.966 47.448", "Ti 1.300 1.745 49.962", "Ti 1.296 1.743 47.457", "Ti 5.147 3.967 49.966", "Ti 0.330 4.510 48.719", "Ti 3.237 6.193 48.719", "Ti 4.179 1.199 48.720", "Ti 6.121 1.202 51.235", "Ti -0.637 6.191 51.234", "Ti 2.267 4.512 51.234", "Si -1.045 2.134 48.709", "Si -1.714 6.188 48.709", "Si 2.806 3.583 48.707", "Si -0.208 3.579 51.260", "Si -3.385 6.191 51.261", "Si 3.643 2.133 51.261", "Ti 5.151 3.969 52.498", "Ti 1.302 1.746 52.498", "Ti 0.330 4.508 53.761", "Ti 3.246 6.192 53.761", "Ti 4.179 1.207 53.761", "Si -1.043 2.130 53.761", "Si -1.708 6.192 53.761", "Si 2.806 3.586 53.761"]}, "run_times": ["r²SCAN relaxation in our DFT code, 18 runs (138 to 139 atoms): 184 to 344 s each on 16 vCPUs (AMD EPYC, Intel Xeon).", "search of the dopant's sites with the learned potential PET-MAD (138 atoms): 718 s on 16 vCPUs (AMD EPYC).", "r²SCAN single point in our DFT code, 17 runs (2 to 139 atoms): 3 to 568 s each on 16 vCPUs (AMD EPYC, Intel Xeon).", "HSE06 single point in our DFT code, 6 runs (138 atoms): 259 to 450 s each on 32 vCPUs (AMD EPYC).", "r²SCAN relaxation in our DFT code, 3 runs (552 atoms): 1,245 to 1,898 s each on 60 vCPUs (Intel Xeon).", "r²SCAN single point in our DFT code, 3 runs (552 atoms): 591 to 1,258 s each on 60 vCPUs (AMD EPYC, Intel Xeon).", "r²SCAN band edges of a bulk crystal in our DFT code, 2 runs (2 atoms): 5 s each on 16 vCPUs (AMD EPYC).", "HSE06 band edges of a bulk crystal in our DFT code (2 atoms): 7 s on 16 vCPUs (AMD EPYC)."]}